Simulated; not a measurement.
{"formula": "InCl3", "space_group": "C2/m", "property": "relaxed structure and ground state", "method": {"name": "PBEsol", "program": "dft", "in_general": "The crystal is relaxed with density functional theory in a plane-wave PAW code, using PBEsol, a GGA functional, with spin. DFT starts from a learned potential's guess (PET-MAD or PET-OMat) where that lies near the starting structure, and from the starting structure too where the guess goes far. A few collinear magnetic orders are tried wherever a moment survives, and the relaxation keeps the starting symmetry unless such an order lowers it. All this is at 0 K, for perfectly ordered crystals, without zero-point energy, spin–orbit coupling, a Hubbard U or long-range dispersion forces."}, "structure": {"cell": {"a": 6.456, "b": 11.175, "c": 6.705, "beta": 107.7}, "sites": [["In", "4g", 0, 0.1666, 0], ["Cl", "4i", 0.2128, 0, 0.2268], ["Cl", "8j", 0.2496, 0.179, 0.774]], "relaxed_in": "PBEsol", "starting_structure": "a calculated one from the Materials Cloud three-dimensional crystals database, as copied in the data set Massive Atomic Diversity", "before_relaxation": {"space_group": "C2/m", "cell": {"a": 6.454, "b": 11.174, "c": 6.597, "beta": 108.52}, "sites": [["In", "4g", 0, 0.1666, 0], ["Cl", "4i", 0.2167, 0, 0.2319], ["Cl", "8j", 0.2466, 0.1786, 0.7694]]}}, "values": {"volume_Å3_per_atom": 28.8, "density_g_per_cm3": 3.19, "formation_energy_eV_per_atom": -1.187, "band_gap_eV": 3.63, "least_direct_gap_eV": 3.72, "magnetic_order": "none"}, "notes_on_the_results": {"notes": ["Relaxed InCl₃: space group C2/m, 8 atoms in the primitive cell, 28.80 Å³ per atom, 3.19 g/cm³", "Neighbours: In has 6 Cl at 2.53 Å [InCl₆ octahedron, angles 85 to 94°]. Cl1 has 2 In at 2.53 Å (95° apart). Cl2 has 2 In at 2.53 Å (95° apart). The shortest In–In distance is 3.72 Å.", "The strongest bonds, judged by their lengths, form layers, and the shortest contact between those is Cl–Cl at 4.00 Å.", "Formation energy: −1.187 eV per atom, from tetragonal In (space group I4/mmm) and Cl₂ molecules.", "Magnetism: no moments survive from a start with parallel spins.", "Band gap (PBEsol): 3.63 eV, indirect, from the zone-boundary point k = (0, 1, 0) to Γ. The least direct gap is 3.72 eV, at Γ. Here k is in the reciprocal axes of the conventional cell."]}, "run_times": {"this_calculation": ["PBEsol single point (8 atoms, 36 k-points, spin-polarised): 7 s on 4 vCPUs (Intel Xeon).", "PBEsol relaxation (8 atoms, 36 k-points, 8 steps): 10 s on 4 vCPUs (Intel Xeon).", "PBEsol relaxation (8 atoms, 180 k-points, 2 steps): 7 s on 16 vCPUs (AMD EPYC).", "PBEsol single point with band energies, 2 runs (8 atoms, 36 k-points): 9 s (bands at 25 k-points) and 12 s (bands at 97 k-points) on 4 vCPUs (Intel Xeon).", "Together these used 4.4 vCPU-minutes."]}}